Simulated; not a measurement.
{"formula": "RbGaTe2", "space_group": "I4/mcm", "property": "relaxed structure and formation energy", "method": {"name": "r²SCAN+rVV10", "program": "dft"}, "notes": ["A learned potential took the relaxation's first steps, and DFT finished it. No distortion of lower symmetry was looked for, except any that an order of spins or orbitals brings, so the crystal may be unstable against one.", "The values with spin–orbit coupling rest on a further run, with no atom moved. All the others leave it out.", "The hull is built from a list of measured and predicted phases of these elements, in the same method. Most of those were relaxed by a learned potential and then loosely by DFT, which in a few left the potential's cell as it was.", "The formation energy is relative to bcc Rb, α-Ga and trigonal Te.", "Without spin–orbit coupling, a narrow gap in r²SCAN+rVV10 of a compound of Sb, Te, Hg or Tl can be too wide as well as too narrow.", "With spin–orbit coupling a gap in r²SCAN+rVV10 is usually too narrow, so it needn't be nearer the real one than the gap without."], "values": {"formation_energy_eV_per_atom": -0.846, "energy_above_hull_meV_per_atom": 0, "cohesive_energy_eV_per_atom": 3.06, "band_gap_eV": 1.1, "gap_is_direct": false, "least_direct_gap_eV": 1.38, "density_g_per_cm3": 5.08, "volume_Å3_per_atom": 33.55, "magnetic_order": "none", "formation_energy_with_spin_orbit_eV_per_atom": -0.84, "band_gap_with_spin_orbit_eV": 0.85, "least_direct_gap_with_spin_orbit_eV": 1.38, "dimensions_of_bonding": 3, "is_polar": false, "nearest_neighbours_Å": {"Ga–Te": 2.65, "Rb–Rb": 3.51}, "neighbours": {"Rb": "2 Rb at 3.51 Å and 8 Te at 3.72 Å", "Ga": "4 Te at 2.65 Å [GaTe₄ tetrahedron, angles 97 to 116°]", "Te": "2 Ga at 2.65 Å (83° apart) and 4 Rb at 3.72 Å"}, "shortest_distances_of_other_pairs_Å": {"Ga–Ga": 3.51}, "lowest_mixture_of_other_formulas": [{"formula": "RbGa3Te5", "space_group": "P2_1/c", "share_of_atoms": 0.562, "formation_energy_eV_per_atom": -0.585, "structure_is_by_analogy": true}, {"formula": "Rb3GaTe3", "space_group": "P2_1/c", "share_of_atoms": 0.438, "formation_energy_eV_per_atom": -1.054, "structure_is_by_analogy": true}], "energy_above_that_mixture_meV_per_atom": -56}, "structure": {"cell": {"a": 8.746, "c": 7.018}, "sites": [["Rb", "4a", 0, 0, 0.25], ["Ga", "4b", 0, 0.5, 0.25], ["Te", "8h", 0.161, 0.661, 0]], "relaxed_in": "r²SCAN+rVV10", "before_relaxation": {"source": "a calculated one, made by putting other elements into a structure from the Materials Project or the Crystallography Open Database and relaxing it with the learned potential PET-OMat", "space_group": "I4/mcm", "cell": {"a": 8.988, "c": 7.192}, "sites": [["Rb", "4a", 0, 0, 0.25], ["Ga", "4b", 0, 0.5, 0.25], ["Te", "8h", 0.1577, 0.6577, 0]]}}, "notes_on_the_results": {"notes": ["Through its 4 Te, Ga shares edges with 2 Ga. That count leaves out Rb.", "Another structure of this formula, one from Alexandria in space group C2/c, lies 3 meV per atom below the crystal, which counts as a tie, and its volume is about 10% larger.", "The relaxed crystal is itself among the listed phases, one built by analogy with a form of RbInTe₂.", "No moments survive from a start with parallel spins.", "The band gap is indirect, from a point near k = (0.17, 0.17, 0) to the zone-boundary point k = (1, 0, 0). The least direct gap lies at the zone-boundary point k = (1, 0, 0). Here k is in the reciprocal axes of the conventional cell."], "on_the_method": {"known_error": "On compounds with a large volume per atom in our tests, it missed measured formation enthalpies by 0.06 eV per atom and volumes by 1.7% on average. Its competing phases and elements may have used any of our builds. Put on one zero, their energies agreed within 0.13 meV per atom in nine of ten, but about one magnetic run in fifty ended in another state."}}, "run_times": {"relaxation_and_ground_state": ["r²SCAN+rVV10 single point, 3 runs (8 atoms): from 4 s (3×3×3 k-mesh) to 11 s (192 k-points) on 4 vCPUs (AMD EPYC), summing to 21 s.", "r²SCAN+rVV10 relaxation (8 atoms, 32 k-points, 5 steps): 11 s on 4 vCPUs (Intel Xeon Platinum 8488C).", "r²SCAN+rVV10 single point with band energies, 2 runs (8 atoms, 32 k-points): 5 s (bands at 12 k-points) and 12 s (bands at 36 k-points) on 4 vCPUs.", "r²SCAN+rVV10+SOC single point with band energies, 2 runs (8 atoms, 3×3×3 k-mesh): 12 s (with a search for the band edges over many further k-points) and 28 s (bands at 9 k-points) on 4 vCPUs (Intel Xeon).", "Together these used 5.9 vCPU-minutes."]}}